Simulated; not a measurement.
{"formula": "Li2In2SiSe6", "space_group": "Cc", "property": "relaxed structure and ground state", "method": {"name": "rev-vdW-DF2", "program": "VASP 6.6.1", "in_general": "The crystal is relaxed with density functional theory in VASP, a plane-wave PAW code, using rev-vdW-DF2, a nonlocal van der Waals functional, with spin. DFT starts from a learned potential's guess (PET-MAD or PET-OMat) where that lies near the starting structure, and from the starting structure too where the guess goes far. A few collinear magnetic orders are tried wherever a moment survives, and the relaxation keeps the starting symmetry unless such an order lowers it. All this is at 0 K, for perfectly ordered crystals, without zero-point energy, spin–orbit coupling or a Hubbard U. VASP gives the energies, forces and stresses, and our own optimiser moves the atoms and the cell, with the stress corrected for the finite cutoff."}, "values": {"volume_Å3_per_atom": 25.36, "density_g_per_cm3": 4.44, "formation_energy_eV_per_atom": -0.741, "band_gap_eV": 1.36, "least_direct_gap_eV": 1.36, "magnetic_order": "none"}, "structure": {"cell": {"a": 12.722, "b": 7.367, "c": 12.678, "beta": 110.09}, "sites": [["Li", "4a", 0, 0.1032, 0], ["Li", "4a", 0.2114, 0.3064, 0.6667], ["In", "4a", 0.0229, 0.4007, 0.314], ["In", "4a", 0.3435, 0.0681, 0.0107], ["Si", "4a", 0.2756, 0.2324, 0.2527], ["Se", "4a", 0.0193, 0.2523, 0.501], ["Se", "4a", 0.1964, 0.2683, 0.0632], ["Se", "4a", 0.2033, 0.0223, 0.8021], ["Se", "4a", 0.2331, 0.4798, 0.3393], ["Se", "4a", 0.3951, 0.2407, 0.6223], ["Se", "4a", 0.4653, 0.2501, 0.3015]], "relaxed_in": "rev-vdW-DF2", "starting_structure": "a measured one from the Crystallography Open Database", "before_relaxation": {"space_group": "Cc", "cell": {"a": 12.621, "b": 7.379, "c": 12.58, "beta": 109.7}, "sites": [["Li", "4a", 0, 0.099, 0], ["Li", "4a", 0.2094, 0.312, 0.6569], ["In", "4a", 0.0208, 0.4053, 0.3112], ["In", "4a", 0.3433, 0.0672, 0.0079], ["Si", "4a", 0.2745, 0.2318, 0.2524], ["Se", "4a", 0.0157, 0.2563, 0.4948], ["Se", "4a", 0.1995, 0.2632, 0.0634], ["Se", "4a", 0.2034, 0.0186, 0.8032], ["Se", "4a", 0.2287, 0.4793, 0.3331], ["Se", "4a", 0.3962, 0.2323, 0.6213], ["Se", "4a", 0.4631, 0.2473, 0.3029]]}}, "measured": ["Measured at an unlisted temperature: a = 12.621 Å, b = 7.379 Å, c = 12.580 Å and β = 109.70° (Yin et al., Inorganic Chemistry, 2012; COD 4329225). The relaxed volume is 1.2% larger. In the measured cell, the relaxed fractional coordinates put every atom within 0.10 Å of its measured place."], "notes_on_the_results": {"notes": ["Relaxed Li₂In₂SiSe₆: space group Cc, 22 atoms in the primitive cell, 25.36 Å³ per atom, 4.44 g/cm³", "Neighbours: Li1 and Li2 have 5 Se (4 at 2.63 to 2.73 and 1 at 3.36 to 3.38 Å) [more Se from 3.93 Å]. In1 and In2 have 4 Se at 2.62 to 2.67 Å [InSe₄, with angles of 92 to 119°]. Si has 4 Se (1 at 2.27, 2 at 2.28 and 1 at 2.29 Å) [SiSe₄ tetrahedron, angles 103 to 118°]. Se1 and Se5 have 2 In at 2.62 to 2.64 Å and 2 Li at 2.63 to 2.65 Å. Se2 and Se4 have 1 Si at 2.28 to 2.29 Å, 1 In at 2.64 to 2.65 Å and 2 Li (1 at 2.63 to 2.64 and 1 at 3.36 to 3.38 Å). Se3 and Se6 have 1 Si at 2.27 to 2.28 Å, 1 In at 2.65 to 2.67 Å and 1 Li at 2.63 to 2.73 Å. The shortest Li–Si distance is 3.58 Å, In–Si 3.67 Å, In–In 3.92 Å and Li–In 3.99 Å.", "DFT ends in this structure both from the starting structure and from a learned potential's guess.", "Formation energy: −0.741 eV per atom, from bcc Li (space group Im-3m), tetragonal In (space group I4/mmm), Si (space group Fd-3m) and trigonal Se (space group P3_121).", "Magnetism: no moments survive from a start with parallel spins.", "Band gap (rev-vdW-DF2): 1.36 eV, direct, at Γ."]}, "run_times": {"this_calculation": ["The learned potential PET-MAD, first guess at the structure, which DFT may not use (22 atoms): 19 s on 4 vCPUs (AMD EPYC).", "VASP, rev-vdW-DF2 single point, 3 runs (22 atoms): from 2.1 min to 3.3 min (both of those: 15 k-points, spin-polarised, light settings) on 32 vCPUs, summing to 7.8 min.", "The learned potential PET-OMat, finite-difference Hessian to precondition DFT's relaxation, 2 runs (22 atoms): 15 to 17 s each on 4 vCPUs (AMD EPYC).", "VASP, rev-vdW-DF2 relaxation, 2 runs (22 atoms): 3.9 min (15 k-points, 4 steps) and 5.5 min (9 k-points, 5 steps) on 32 vCPUs (Intel Xeon).", "VASP, rev-vdW-DF2 single point with band energies (22 atoms, 18 k-points, bands at 59 k-points): 6.0 min on 32 vCPUs (AMD EPYC).", "Together these used 12 vCPU-hours."]}}